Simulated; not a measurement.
{"film": "amorphous In–Ga oxide (In:Ga = 1:5)", "defect": "a proton", "series": "Protons in whole cells of amorphous In–Ga–Zn oxides, from film to film", "method": "Plane-wave PAW DFT in our DFT code, at the one k-point (¼, ¼, ¼) and at the film's own fixed lattice. r²SCAN found the structures, with the middle of a smooth cutoff at 330 eV in the searches and then at 540 eV. HSE06, DD-PBE0 and HISS are single points at those structures, at 510 eV. DD-PBE0 has 1/ε∞ = 0.298 of exact exchange, by the film's calculated ε∞, and HISS is a double range-separated hybrid. An even number of electrons was relaxed without spin, and then tested for a lower magnetic state in r²SCAN, but not in the hybrids. \"HSE06, relaxed\" has each structure converged again in HSE06. The search alone was at the k-point (½, ½, ½). A site is named by the metals about its O in the perfect film. The proton was relaxed from three starts on every O, and from more on the lower ones, with no anneal of the film. The hydride was relaxed in holes throughout the cell, and again about the lowest. A minimum or a hop wasn't kept if its atoms that move over 0.5 Å are 20 or more, and form a chain across the cell, and so join their own images. A glass can relax for good when it's disturbed. So at low or limiting minima the defect was undone and the film relaxed, and any gain of over 0.05 eV was added back there, and at each minimum that is nearer to that film than to the first. That test can miss a gain, so a low site may still owe some of its depth to one. It can also find a gain that a form hadn't taken, which puts that form too high. At −1, H was also searched throughout the cell as a hydroxyl beside two electrons that metals trap, mostly by drawing two metals together as the O between them made way. That search was at (¼, ¼, ¼), and passed over any form whose undoing left the glass itself lower. Each such form has its own correction for images. It had no hops, so how fast it arises is unknown. Hops between those minima were then tried in rounds, the likeliest to carry the flow first, by nudged elastic bands or from guessed saddles, and each saddle was converged and relaxed down both sides. It gets the lesser of their gains, and lies no lower than either. A converged elastic band also joins its own ends, at its top, and a low one that failed to was run longer, with twice the images. A band can step over a narrow saddle or a gain, or pass through a minimum or a hop that spans the cell, and so may join its ends too low. The search paired only minima whose O lie within 3.5 Å in the perfect film, and tried at most two hops between two O. But the film can shift two O together, so a last stage also allowed pairs whose O lie further apart, and any hop that was guessed to be low. It tried those that were likely to lower the way across, in up to six rounds. The long-range barrier is the top of the lowest way that was found from a site to its own periodic image, over the cell's lowest site, without the zero-point energy. The diffusivity D is that of one defect in equilibrium on the whole periodic network, as the mean of three axes. The search aims at the lowest way in any direction, so D is often that of one channel, which repeats from cell to cell. Rates are from harmonic transition-state theory with quantum modes and no thermal expansion, times Skodje and Truhlar's tunnelling factor for a parabolic barrier. A prefactor is one saddle's rate divided by exp(−barrier/kT), so it includes the zero-point energy, which the barrier leaves out. Every method's rate has r²SCAN's prefactor, in which any other mode within 15 cm⁻¹ of zero counts as 15. The modes are the whole cell's, at the search's settings. A site's share of the time includes its vibrations' free energy, and a rate from the lowest site counts only for that site's share. Only the sites and saddles that matter most were converged at 540 eV, and have their own hybrids and modes. The rest keep the search's energies, moved as those moved on average, though a hybrid can reorder them by a few tenths of an eV. A linear fit of ours, of the hybrids' energies to interatomic distances, then picked any further minima of charge +1 that a hybrid might put under the lowest, and up to three of those were converged too. One was passed over if it lay in another relaxed film, or if its own or a neighbour's undoing showed a gain in r²SCAN, or by that fit one of over half its depth in a hybrid. No value is the fit's. It also picked saddles to converge, where their assumed heights made a hybrid's way across seem too low or too high. A step's free energy is never taken as lower than that of either end. Where unconverged minima more than halved D in that way, the weightiest were converged too. A missed hop would make D too low, and a missed deeper site too high. A real film also has rarer and deeper sites than one cell, and other defects that trap, so fewer defects should move more slowly there. A formation energy has the Fermi level at the same method's conduction edge, with the atoms at rest, counts O from ½O₂ and H from ½H₂, and has Kumagai and Oba's correction for a charge's images, as the mean over the cell's converged structures at that charge. The level is the Fermi level at which the lowest forms that were found at the two charges tie, wherever they lie in the cell. It's counted from that edge, so one in the gap is negative. D at the edge is for the Fermi level at the conduction edge, if the proton freely becomes the cell's lowest hydride or, where that was searched, its lowest hydroxyl beside two trapped electrons, which are assumed not to move. It counts H's own three modes in each. A hydride can in fact hop, which may raise it by several decades where the (+1/−1) level is in the gap, while a lower form at −1 would lower it. In, Ga and Zn count as bonded to O within 2.65, 2.35 and 2.5 Å, and to H within 2.45, 2.2 and 2.25. A bond to O is broken or made if it passes that by 0.15 Å on both sides.", "film's_making": "The film is modelled by 8 cubic, periodic and stoichiometric cells of 180 atoms, with no surface and no hydrogen of their own. A learned potential cooled each from a melt, at 10 K/ps from 1,900 to 700 K, at no pressure. r²SCAN relaxed the cells to zero pressure, though a cube keeps a shear stress of about 1 GPa, and aged them: it put a vacancy (neutral, and +2) or a proton at each O, or a hydride beside each metal atom, relaxed, undid that and relaxed again, and kept any form that was over 0.04 eV lower with no O–O or metal–metal bond. A wider search can still find lower ones. A sputtered or ALD film isn't made so, and its structure may differ.", "known_errors": "In six cells of different compositions, r²SCAN's search went on with more starts at every O and about 70% more hops, but within its limits on which minima it pairs. That moved the barrier by at most 0.04 eV (3%), and D at 300 °C by at most 0.4 of a decade. An anneal by a learned potential, of 32 ps at up to 900 K, then led to a deeper site in two, by 0.12 and 0.18 eV (9 and 15% of the barrier, and about a decade in D), or in all six, by up to 0.5, if changes that span the cell count. In 14 cells the lowest site and the two weightiest saddles were converged again in a cell eight times as large, in r²SCAN at the lower cutoff and with no new search. The heights of 27 saddles moved by 0.12 eV (root mean square; 9% of the mean barrier), and by up to 0.3, while 1 didn't converge. None of those cells was of lowered density. Some of a site's depth in a hybrid may be a gain of the film's that r²SCAN lacks. The remaining tests were of single hops in such films. At the full cutoff and with opposite finite differences, 12 hops' r²SCAN prefactors moved by 0.08 of a decade (root mean square; 20%), but the harmonic approximation itself wasn't tested. At the same structures, 31 r²SCAN barriers differed in VASP by 0.05 eV (root mean square; 6%). Against the RPA at the same structures, 36 barriers of defects with H were on average 12% lower in r²SCAN, and 7 to 8% in HSE06 and DD-PBE0, while HISS's scattered by 12%. For 24 of bare vacancies, the root mean square difference was 5% in HSE06 and DD-PBE0, 10% in r²SCAN and 14% in HISS.", "lab_check": "For H⁺ in crystalline In₂O₃, HSE06's diffusivity at 450 °C was 6 times the measured one, within our bar of 30 times, but its activation energy was 44% (0.21 eV) too high, which misses our bar of 25%. In amorphous InGaZnO₄, HSE06's diffusivity (a geometric mean of eight cells) was off from four measured ones by a factor of 12 (from the logarithms' root mean square), within the bar of 30, being about 12 times too low at 100 °C and 19 times too high at 400. Its activation energy was 54% (0.44 eV) over the slope through those four, which misses the bar of 25%, and the other methods' were 46 to 68% over. The search was widened after the first comparison, in which HSE06 had a factor of 14 and 61%. The four are from one study, by way of a later paper's figure, of films rich in H whose ratio we took to be 1:1:1, and don't lie on one line: deuterium's slope up to 200 °C is 0.89 eV, and H's from 300 °C is 1.29. In crystalline ZnO, where we set no bar as measured slopes disagree, HSE06's diffusivity at 300 °C was about 85 times two measured ones, which traps may lower. Models of films' anneals and transistors' drift that were built on like calculations have missed their tests against measurements.", "cell": {"name": "cell 1", "atoms": "In12 Ga60 O108", "side_Å": 12.97, "film's_density_g/cm³": 5.5, "defects_per_cm³": "5e+20"}, "search": "480 relaxations and 379 tried hops (19 of them in the last stage) gave 299 minima and 314 saddles that were kept. Of those, 7 sites and 17 tops were converged at 540 eV and kept, which in r²SCAN at 300 °C have 99% of the defect's time and 73% of the resistance. The main ones are given.", "lowest_sites": [{"site": "O 110 (Ga2)", "hydrogen": [{"nearest_O_Å": 0.984, "next_O_Å": 1.79, "between_those_O_Å": 2.74, "nearest_O's_metals": "Ga at 1.87 Å (4 O), Ga at 1.92 Å (5 O)", "Bader_charge_e": 0.64}], "film's_change": {"furthest_move": "O by 0.93 Å", "move_over_0.5_Å": "2 O", "bonds_broken": "2 Ga–O", "bonds_made": "3 Ga–O"}, "over_the_lowest_eV": {"r²SCAN": 0.0, "HSE06": 0.0, "DD-PBE0": 0.0, "HISS": 0.0, "HSE06, relaxed": 0.0}, "share_of_the_defect's_time_in_r²SCAN": {"100 °C": "56%", "400 °C": "44%"}}, {"site": "O 110 (Ga2)", "hydrogen": [{"nearest_O_Å": 0.996, "next_O_Å": 1.75, "between_those_O_Å": 2.74, "nearest_O's_metals": "Ga at 1.88 Å (4 O), Ga at 1.91 Å (5 O)", "Bader_charge_e": 0.65}], "film's_change": {"furthest_move": "O by 0.59 Å", "move_over_0.5_Å": "1 O", "bonds_broken": "1 In–O and 1 Ga–O", "bonds_made": "2 Ga–O"}, "over_the_lowest_eV": {"r²SCAN": 0.02, "HSE06": 0.01, "DD-PBE0": 0.01, "HISS": 0.01, "HSE06, relaxed": 0.01}, "share_of_the_defect's_time_in_r²SCAN": {"100 °C": "42%", "400 °C": "44%"}}], "lowest_way_across_in_r²SCAN": {"steps": 35, "sites": "O 144 (InGa2), O 129 (Ga3), O 148 (Ga3), O 110 (Ga2), O 122 (Ga3), O 166 (InGa2), O 151 (Ga3), O 177 (Ga3), O 124 (Ga3), O 160 (InGa2), O 116 (Ga4), O 83 (InGa2), O 72 (InGa2), O 107 (Ga3), O 103 (InGa2), O 91 (InGa2), O 138 (Ga3), O 161 (InGa2), O 111 (InGa2), O 144 (InGa2)"}, "limiting_steps": [{"step": "the proton moves to another O", "top": "a saddle", "sites": ["InGa2", "InGa2"], "H_moves_Å": 0.63, "film's_change": {"furthest_move": "O by 0.33 Å"}, "hydrogen": [{"nearest_O_Å": 1.19, "next_O_Å": 1.23, "between_those_O_Å": 2.42, "nearest_O's_metals": "Ga at 1.81 Å (4 O), In at 2.11 Å (6 O)", "Bader_charge_e": 0.62}], "atoms_within_3.5_Å_of_the_moving_H_xyz": "H 0.00 0.00 0.00; O -0.70 0.07 -0.96; O 0.64 0.02 1.06; Ga -0.35 1.84 -1.07; In -0.56 -1.32 2.05; O 1.80 -0.89 -1.64; In -0.21 -1.69 -2.02; O -0.97 -2.65 0.24; O -2.01 0.27 2.08; O 1.48 2.10 -1.42; O -0.89 2.81 0.42; Ga 1.48 0.88 2.56; Ga -1.49 2.03 1.98; Ga 2.36 0.70 -2.30", "imaginary_wavenumber_cm⁻¹": 608, "over_the_lowest_site_eV": {"r²SCAN": 1.45, "HSE06": 1.44, "DD-PBE0": 1.44, "HISS": 1.42, "HSE06, relaxed": 1.44}, "prefactor_from_r²SCAN's_lowest_site_THz": {"100 °C": 110.0, "200 °C": 65.0, "300 °C": 46.0, "400 °C": 37.0}, "share_of_the_network's_resistance_in_r²SCAN": {"100 °C": "19%", "400 °C": "12%"}, "sets_the_barrier_in": ["HSE06", "HSE06, relaxed"]}, {"step": "the proton moves to another O", "top": "a saddle", "sites": ["Ga3", "InGa2"], "H_moves_Å": 1.73, "film's_change": {"furthest_move": "In by 0.66 Å", "move_over_0.5_Å": "1 In and 1 O", "bonds_broken": "1 In–O", "bonds_made": "1 In–O and 1 Ga–O"}, "hydrogen": [{"nearest_O_Å": 1.148, "next_O_Å": 1.35, "between_those_O_Å": 2.48, "nearest_O's_metals": "Ga at 1.81 Å (4 O), Ga at 1.92 Å (4 O)", "Bader_charge_e": 0.62}], "atoms_within_3.5_Å_of_the_moving_H_xyz": "H 0.00 0.00 0.00; O 0.27 -0.32 -1.07; O -0.57 0.51 1.12; Ga -1.36 -0.98 -1.49; Ga 0.93 1.31 -1.84; Ga -0.83 2.29 0.55; O -0.48 2.33 -1.27; O -2.69 -0.68 -0.21; O 1.32 -1.32 2.25; Ga 0.25 0.11 2.92; Ga -2.45 -0.60 1.64; O 2.57 1.51 -0.96; O 3.09 -1.27 -0.32; Ga 2.95 -0.93 1.43", "imaginary_wavenumber_cm⁻¹": 540, "over_the_lowest_site_eV": {"r²SCAN": 1.5, "HSE06": 1.57, "DD-PBE0": 1.62, "HISS": 1.8, "HSE06, relaxed": 1.57}, "prefactor_from_r²SCAN's_lowest_site_THz": {"100 °C": 370.0, "200 °C": 190.0, "300 °C": 120.0, "400 °C": 93.0}, "share_of_the_network's_resistance_in_r²SCAN": {"100 °C": "19%", "400 °C": "5%"}}, {"step": "the proton moves to another O", "top": "a saddle", "sites": ["Ga3", "In2Ga"], "H_moves_Å": 1.45, "film's_change": {"furthest_move": "Ga by 0.28 Å"}, "hydrogen": [{"nearest_O_Å": 1.184, "next_O_Å": 1.27, "between_those_O_Å": 2.33, "nearest_O's_metals": "Ga at 1.93 Å (4 O), In at 2.14 Å (5 O), In at 2.24 Å (6 O)", "Bader_charge_e": 0.6}], "atoms_within_3.5_Å_of_the_moving_H_xyz": "H 0.00 0.00 0.00; O -0.67 0.59 -0.78; O 0.98 -0.80 0.09; Ga 0.33 -0.74 -1.76; In 0.09 2.44 -0.01; Ga 0.84 -2.08 1.68; O -2.54 -0.13 1.17; O -0.09 -0.82 2.71; O -1.02 2.00 1.80; Ga -1.53 0.44 2.55; Ga 2.94 -0.42 0.47; In -2.89 0.82 -0.62; O -0.39 -2.37 -2.15; O 1.49 0.05 -2.86; O 3.09 1.10 -0.62", "imaginary_wavenumber_cm⁻¹": 1021, "over_the_lowest_site_eV": {"r²SCAN": 1.45, "HSE06": 1.46, "DD-PBE0": 1.49, "HISS": 1.58, "HSE06, relaxed": 1.47}, "prefactor_from_r²SCAN's_lowest_site_THz": {"100 °C": 100.0, "200 °C": 45.0, "300 °C": 28.0, "400 °C": 21.0}, "share_of_the_network's_resistance_in_r²SCAN": {"100 °C": "15%", "400 °C": "8%"}}, {"step": "the proton moves to another O, with its O–H bond whole at the top", "top": "a saddle", "sites": ["InGa2", "InGa2"], "H_moves_Å": 2.16, "film's_change": {"furthest_move": "Ga by 0.99 Å", "move_over_0.5_Å": "2 Ga and 1 O", "bonds_broken": "1 Ga–O", "bonds_made": "2 Ga–O"}, "hydrogen": [{"nearest_O_Å": 0.966, "next_O_Å": 2.24, "between_those_O_Å": 2.7, "nearest_O's_metals": "Ga at 1.95 Å (5 O), In at 2.11 Å (6 O)", "Bader_charge_e": 0.57}], "atoms_within_3.5_Å_of_the_moving_H_xyz": "H 0.00 0.00 0.00; O -0.92 0.27 -0.09; O 0.04 -2.17 0.55; Ga -1.68 -1.34 -0.89; O -0.17 -1.15 -2.07; Ga 1.03 -1.27 1.78; In -1.32 1.49 1.58; Ga 0.62 0.47 -2.42; O 0.19 0.21 2.62; O 2.47 -0.37 0.86; O -0.25 2.11 -2.03; O 0.14 2.85 1.16; Ga -2.11 1.75 -1.73; O 2.41 0.82 -2.16; O -3.13 0.28 -1.37", "imaginary_wavenumber_cm⁻¹": 95, "over_the_lowest_site_eV": {"r²SCAN": 1.43, "HSE06": 1.45, "DD-PBE0": 1.44, "HISS": 1.44, "HSE06, relaxed": 1.45}, "prefactor_from_r²SCAN's_lowest_site_THz": {"100 °C": 10.0, "200 °C": 13.0, "400 °C": 16.0}, "share_of_the_network's_resistance_in_r²SCAN": {"100 °C": "1%", "400 °C": "2%"}, "sets_the_barrier_in": ["r²SCAN", "DD-PBE0", "HISS"]}], "long-range_barrier_eV": {"r²SCAN": 1.44, "HSE06": 1.45, "DD-PBE0": 1.44, "HISS": 1.44, "HSE06, relaxed": 1.44}, "its_range_across_methods": {"eV": 0.01, "percent_of_their_mean": 1}, "that_barrier_plus_the_lowest_site's_formation_energy_eV": {"r²SCAN": 0.75, "HSE06": 0.97, "DD-PBE0": 1.46, "HISS": 1.32, "HSE06, relaxed": 1.0}, "level_(+1/−1)_between_the_lowest_forms,_with_H⁻_alone_at_−1,_from_the_conduction_edge_eV": {"r²SCAN": 0.68, "HSE06": 0.5, "DD-PBE0": 0.0, "HISS": 0.12, "HSE06, relaxed": 0.47}, "that_level_with_the_lower_of_H⁻_and_a_hydroxyl_beside_two_trapped_electrons_eV": {"r²SCAN": 0.68, "HSE06": 0.41, "DD-PBE0": -0.08, "HISS": 0.07, "HSE06, relaxed": 0.38}, "methods_agree_on_that_one's_sign": false, "diffusivity": {"100 °C": {"log10_of_D_in_cm²/s": {"r²SCAN": -19.8, "HSE06": -20.0, "DD-PBE0": -20.2, "HISS": -20.8, "HSE06, relaxed": -20.0}, "range_in_decades": 1.0, "log10_of_D_at_the_edge": {"r²SCAN": -19.8, "HSE06": -20.0, "HISS": -20.8, "HSE06, relaxed": -20.0}, "proton's_over_deuteron's_in_r²SCAN": 2.8}, "200 °C": {"log10_of_D_in_cm²/s": {"r²SCAN": -15.9, "HSE06": -16.1, "DD-PBE0": -16.2, "HISS": -16.7, "HSE06, relaxed": -16.1}, "range_in_decades": 0.8, "log10_of_D_at_the_edge": {"r²SCAN": -15.9, "HSE06": -16.1, "HISS": -16.7, "HSE06, relaxed": -16.1}, "proton's_over_deuteron's_in_r²SCAN": 2.2}, "300 °C": {"log10_of_D_in_cm²/s": {"r²SCAN": -13.4, "HSE06": -13.6, "DD-PBE0": -13.6, "HSE06, relaxed": -13.6}, "range_in_decades": 0.6, "log10_of_D_at_the_edge": {"r²SCAN": -13.4, "HSE06": -13.6, "HSE06, relaxed": -13.6}, "proton's_over_deuteron's_in_r²SCAN": 1.8}, "400 °C": {"log10_of_D_in_cm²/s": {"r²SCAN": -11.7, "HSE06": -11.8, "DD-PBE0": -11.8, "HISS": -12.2, "HSE06, relaxed": -11.8}, "range_in_decades": 0.5, "log10_of_D_at_the_edge": {"r²SCAN": -11.7, "HSE06": -11.8, "HISS": -12.2, "HSE06, relaxed": -11.8}, "proton's_over_deuteron's_in_r²SCAN": 1.7}}, "Arrhenius_fit_of_D": {"activation_energy_eV": {"r²SCAN": 1.34, "HSE06": 1.37, "DD-PBE0": 1.38, "HISS": 1.43, "HSE06, relaxed": 1.38}, "log10_of_D0_in_cm²/s": {"r²SCAN": -1.6, "HSE06": -1.5, "DD-PBE0": -1.5, "HISS": -1.4, "HSE06, relaxed": -1.5}}, "notes": ["The defect was undone at 59 minima of charge +1, and the film gained under 0.05 eV at each.", "At 1 of these sites and saddles the modes failed, or didn't suit a minimum or a saddle, so the others' stand in."], "run_times": ["rough r²SCAN relaxations of a search, in our DFT code, 65 runs (180 atoms): 7 to 19 s each on one H200.", "rough r²SCAN searches for saddles, from guesses or nudged elastic bands, with their descents, in our DFT code, 120 runs (181 atoms): 24 to 107 s each on one H200.", "rough r²SCAN searches for saddles, from guesses or nudged elastic bands, with their descents, in our DFT code, 19 runs (181 atoms): 146 to 699 s each on 8 vCPUs (AMD EPYC, Intel Xeon).", "r²SCAN relaxation and single point, in our DFT code, 7 runs (181 atoms): 11 to 16 s each on one H200.", "single points in HSE06, DD-PBE0, HISS, with the search for lower states, in our DFT code, 17 runs (181 atoms): 36 to 58 s each on one H200.", "HSE06 relaxation and single point, in our DFT code, 7 runs (181 atoms): 20 to 30 s each on one H200.", "the whole cell's rough r²SCAN force constants, by finite differences, in our DFT code, 17 runs (181 atoms): 120 to 167 s each on one H200.", "r²SCAN saddle search and single point, in our DFT code, 10 runs (181 atoms): 12 to 20 s each on one H200.", "HSE06 saddle search and single point, in our DFT code, 10 runs (181 atoms): 23 to 32 s each on one H200.", "the molecule H₂ in each method, in our DFT code (2 atoms): 52 s on one H200.", "r²SCAN saddle search and single point, in our DFT code, 7 runs (181 atoms): 217 to 358 s each on 8 vCPUs (AMD EPYC, Intel Xeon).", "single points in HSE06, DD-PBE0, HISS, with the search for lower states, in our DFT code, 7 runs (181 atoms): 39 to 68 s each on one H100.", "HSE06 saddle search and single point, in our DFT code, 7 runs (181 atoms): 27 to 37 s each on one H100.", "the whole cell's rough r²SCAN force constants, by finite differences, in our DFT code, 7 runs (181 atoms): 145 to 194 s each on one H100."]}